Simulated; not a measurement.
{"formula": "YSc7", "space_group": "Immm", "property": "a calculation that gave no result", "of": {"calculation": "magnetocrystalline anisotropy", "settings": {"functional": "r2SCAN", "self-consistent": false}}, "method": {"name": "magnetocrystalline anisotropy, for the crystal as relaxed in r²SCAN", "program": "dft"}, "notes": ["The remaining notes are on the crystal's structure and ground state.", "r²SCAN can give a metal moments that are too large, or that the real one lacks, and can choose the wrong order."], "structure": {"cell": {"a": 3.264, "b": 10.342, "c": 12.35}, "sites": [["Y", "2a", 0, 0, 0], ["Sc", "2d", 0.5, 0, 0.5], ["Sc", "4j", 0.5, 0, 0.2435], ["Sc", "8l", 0, 0.2275, 0.3684]], "relaxed_in": "r²SCAN", "starting_structure": "a calculated one from the Alexandria database"}, "ground_state": {"method": "r²SCAN", "program": "dft", "energy_above_hull_meV_per_atom": 51, "magnetic_order": "antiferromagnetic"}, "notes_on_the_results": {"notes": ["The anisotropy is not settled, since the spins' response to spin–orbit coupling could not be solved."]}, "run_times": {"this_calculation": ["r²SCAN single point with force-theorem magnetic anisotropy, stopped by an error (16 atoms, 108 k-points, spin-polarised): 73 s on 16 vCPUs (AMD EPYC)."]}}